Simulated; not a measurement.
{"formula": "HfZrCoCu", "space_group": "Amm2", "property": "Bader charges", "method": {"name": "r²SCAN, with Bader's analysis of the density", "program": "our DFT code", "known_error": "In our tests on over 100 crystals, our DFT code's and VASP's mean charges of an element differed by 0.01 e in the median, and by about 0.3 e at most, in perchlorates, where our DFT code's match a calculation with all the electrons."}, "notes": ["A Bader charge is not an oxidation state: in a salt it's usually smaller, and in an alloy it also counts how the atoms share the space.", "Our own script averages the atoms' charges, and gives any maximum of the density on a bond between two like atoms of a non-metal or metalloid to those atoms.", "Electrons between the atoms, as in an electride, count as an atom's unless the density has a maximum there.", "The values leave out spin–orbit coupling.", "The remaining notes are on the crystal's structure and ground state.", "r²SCAN puts the magnetic metals Cr, Fe and Co too low in energy beside many of their compounds, so one that has been made can seem unstable, most of all where that element is among its competing phases.", "r²SCAN can give a metal moments that are too large, or that the real one lacks, and can choose the wrong order."], "values": {"mean_charges_e": {"Hf": 1.37, "Zr": 1.42, "Co": -1.45, "Cu": -1.33}, "mean_basin_volumes_Å3": {"Hf": 15.2, "Zr": 14.8, "Co": 18.7, "Cu": 18.0}}, "structure": {"cell": {"a": 4.16, "b": 3.224, "c": 9.947}, "sites": [["Hf", "2a", 0, 0, 0], ["Zr", "2b", 0.5, 0, 0.2829], ["Co", "2b", 0.5, 0, 0.5564], ["Cu", "2a", 0, 0, 0.7199]], "relaxed_in": "r²SCAN", "starting_structure": "a calculated one from the Alexandria database"}, "ground_state": {"method": "r²SCAN", "program": "our DFT code", "energy_above_hull_meV_per_atom": 79, "magnetic_order": "antiferromagnetic"}, "run_times": {"this_property": ["Our DFT code, r²SCAN single point with Bader charges (8 atoms, 1,728 k-points, spin-polarised): 1.9 min on 16 vCPUs (AMD EPYC)."]}}